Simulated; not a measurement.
{"formula": "InSb2Se", "space_group": "P2_1/m", "property": "relaxed structure and formation energy", "method": {"name": "r²SCAN+rVV10", "program": "dft"}, "notes": ["A learned potential took the relaxation's first steps, and DFT finished it. No distortion of lower symmetry was looked for, except any that an order of spins or orbitals brings, so the crystal may be unstable against one.", "The values with spin–orbit coupling rest on a further run, with no atom moved. All the others leave it out.", "The hull is built from a list of measured and predicted phases of these elements, in the same method. Most of those were relaxed by a learned potential and then loosely by DFT, which in a few left the potential's cell as it was.", "The states at the Fermi level are averaged over about 0.1 eV.", "A label such as Sb1 counts that element's sites, in the structure's order.", "The formation energy is relative to fcc In, rhombohedral Sb and trigonal Se.", "Our list of phases has no other structure of this formula, so none was compared."], "values": {"formation_energy_eV_per_atom": -0.256, "energy_above_hull_meV_per_atom": 71, "cohesive_energy_eV_per_atom": 2.99, "band_gap_eV": 0.0, "states_at_fermi_level_per_eV_per_atom": 0.22, "unenhanced_sommerfeld_coefficient_mJ_per_K2_per_mol_of_atoms": 0.52, "density_g_per_cm3": 6.36, "volume_Å3_per_atom": 28.55, "magnetic_order": "none", "formation_energy_with_spin_orbit_eV_per_atom": -0.255, "band_gap_with_spin_orbit_eV": 0.0, "states_at_fermi_level_with_spin_orbit_per_eV_per_atom": 0.23, "dimensions_of_bonding": 3, "is_polar": false, "nearest_neighbours_Å": {"In–Se": 2.71, "Sb–Sb": 2.86}, "neighbours": {"In": "3 Se (2 at 2.71 and 1 at 2.77 Å) and 2 Sb at 3.06 Å [InSe₃, with angles of 93 and 98°]", "Sb1": "4 Sb (2 at 2.86, 1 at 2.88 and 1 at 3.42 Å) and 2 Se at 3.49 Å", "Sb2": "4 Sb (1 at 2.88, 2 at 3.02 and 1 at 3.42 Å) and 2 In at 3.06 Å", "Se": "3 In (2 at 2.71 and 1 at 2.77 Å) and 2 Sb at 3.49 Å [SeIn₃ trigonal pyramid]"}, "shortest_distances_of_other_pairs_Å": {"In–In": 3.76}, "lowest_mixture_of_other_formulas": [{"formula": "InSe", "space_group": "R3m", "share_of_atoms": 0.5, "formation_energy_eV_per_atom": -0.654, "structure_is_from": "the Materials Project"}, {"formula": "Sb", "share_of_atoms": 0.5}], "energy_above_that_mixture_meV_per_atom": 71}, "structure": {"cell": {"a": 6.293, "b": 4.081, "c": 9.205, "beta": 104.88}, "sites": [["In", "2e", 0.1354, 0.25, 0.3777], ["Sb", "2e", 0.4638, 0.25, 0.8871], ["Sb", "2e", 0.9169, 0.25, 0.8773], ["Se", "2e", 0.7203, 0.25, 0.4277]], "relaxed_in": "r²SCAN+rVV10", "before_relaxation": {"source": "a calculated one from the Alexandria database", "space_group": "P2_1/m", "cell": {"a": 6.363, "b": 4.17, "c": 9.258, "beta": 106.77}, "sites": [["In", "2e", 0.1415, 0.25, 0.3803], ["Sb", "2e", 0.4582, 0.25, 0.8851], ["Sb", "2e", 0.9124, 0.25, 0.877], ["Se", "2e", 0.7181, 0.25, 0.4181]]}}, "notes_on_the_results": {"notes": ["Through its 3 Se, In shares edges with 2 In, and corners with 2 In (In–Se–In 98°). That count leaves out Sb.", "No moments survive from a start with parallel spins.", "Its electrons could fill whole bands, but these overlap the next by at least 1.71 eV."], "on_the_method": {"known_error": "On compounds with a large volume per atom in our tests, it missed measured formation enthalpies by 0.06 eV per atom and volumes by 1.7% on average. Its competing phases and elements may have used any of our builds. Put on one zero, their energies agreed within 0.13 meV per atom in nine of ten, but about one magnetic run in fifty ended in another state."}}, "run_times": {"relaxation_and_ground_state": ["The learned potential PET-MAD, first guess at the structure, which DFT may not use (8 atoms): 15 s on 4 vCPUs (Intel Xeon).", "r²SCAN+rVV10 single point, 2 runs (8 atoms): 11 s (36 k-points, spin-polarised) and 13 s (144 k-points, light settings) on 4 vCPUs (AMD EPYC).", "r²SCAN+rVV10 single point, 2 runs (8 atoms): 7 s (144 k-points, spin-polarised, light settings) and 10 s (392 k-points) on 16 vCPUs.", "r²SCAN+rVV10 relaxation (8 atoms, 189 k-points, 8 steps): 18 s on 16 vCPUs (AMD EPYC).", "r²SCAN+rVV10 single point with band energies (8 atoms, 210 k-points, bands at 272 k-points): 13 s on 16 vCPUs (AMD EPYC).", "r²SCAN+rVV10 single point with density of states (8 atoms, 105 k-points, 840-point k-mesh for the density of states): 12 s on 16 vCPUs (AMD EPYC).", "r²SCAN+rVV10+SOC single point with density of states (8 atoms, 105 k-points, 840-point k-mesh for the density of states): 47 s on 16 vCPUs (AMD EPYC).", "Together these used 31 vCPU-minutes."]}}